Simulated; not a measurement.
{"formula": "Ag3SnI2F6", "space_group": "C2/m", "property": "relaxed structure and formation energy", "method": {"name": "r²SCAN", "program": "dft", "known_error": "On oxides and halides in our tests, it missed measured formation enthalpies by 0.07 eV per atom and volumes by 1% on average. Its competing phases and elements may have used any of our builds. Put on one zero, their energies agreed within 0.13 meV per atom in nine of ten, but about one magnetic run in fifty ended in another state."}, "notes": ["A learned potential took the relaxation's first steps, and DFT finished it. No distortion of lower symmetry was looked for, except any that an order of spins or orbitals brings, so the crystal may be unstable against one.", "The values with spin–orbit coupling rest on a further run, with no atom moved and the spins started along c. All the others leave it out.", "The hull is built from a list of measured and predicted phases of these elements, in the same method. Most of those were relaxed by a learned potential and then loosely by DFT, which in a few left the potential's cell as it was.", "In our tests the cohesive energies of 22 transition metals missed by 0.4 eV per atom on average, and a compound carries its elements' errors in proportion.", "The states at the Fermi level are averaged over about 0.1 eV.", "A label such as Ag1 counts that element's sites, in the structure's order.", "Our list of phases has no other structure of this formula, so none was compared.", "Without a U, r²SCAN can turn an insulating oxide or halide with moments into a metal.", "r²SCAN can give a metal moments that are too large, or that the real one lacks, and can choose the wrong order."], "caution": "Some of these results are doubtful; see the notes after them.", "values": {"formation_energy_eV_per_atom": -1.581, "energy_above_hull_meV_per_atom": 22, "cohesive_energy_eV_per_atom": 3.22, "band_gap_eV": 0.0, "states_at_fermi_level_per_eV_per_atom": 0.44, "unenhanced_sommerfeld_coefficient_mJ_per_K2_per_mol_of_atoms": 1.04, "density_g_per_cm3": 5.7, "volume_Å3_per_atom": 19.67, "magnetic_order": "ferromagnetic", "kind_of_order_is_decided_in_this_method": false, "net_moment_μB_per_formula_unit": 0.58, "formation_energy_with_spin_orbit_eV_per_atom": -1.577, "band_gap_with_spin_orbit_eV": 0.0, "states_at_fermi_level_with_spin_orbit_per_eV_per_atom": 0.45, "dimensions_of_bonding": 3, "is_polar": false, "nearest_neighbours_Å": {"Sn–F": 1.98, "Ag–F": 2.49, "Ag–I": 2.72}, "neighbours": {"Ag1": "4 F at 2.49 Å and 2 I at 2.74 Å [AgF₄I₂ octahedron, uneven bonds, angles 81 to 99°]", "Ag2": "4 F (2 at 2.56 and 2 at 2.90 Å), 2 I at 2.72 Å and 2 Ag at 3.31 Å", "Sn": "6 F at 1.98 Å [SnF₆ octahedron, angles 87 to 93°]", "I": "3 Ag (2 at 2.72 and 1 at 2.74 Å)", "F1": "1 Sn at 1.98 Å and 2 Ag at 2.56 Å", "F2": "1 Sn at 1.98 Å and 2 Ag at 2.49 and 2.90 Å"}, "shortest_distances_of_other_pairs_Å": {"Ag–Sn": 3.8}, "lowest_mixture_of_other_formulas": [{"formula": "Ag2SnF6", "space_group": "C2/m", "share_of_atoms": 0.75, "formation_energy_eV_per_atom": -2.068, "structure_is_from": "our own calculations"}, {"formula": "AgI", "space_group": "P6_3mc", "share_of_atoms": 0.167, "formation_energy_eV_per_atom": -0.311, "structure_is_from": "the Materials Project"}, {"formula": "I2", "share_of_atoms": 0.083}], "energy_above_that_mixture_meV_per_atom": 22}, "structure": {"cell": {"a": 13.69, "b": 6.613, "c": 5.216, "beta": 89.09}, "sites": [["Ag", "2a", 0, 0, 0], ["Ag", "4f", 0.25, 0.25, 0.5], ["Sn", "2d", 0, 0.5, 0.5], ["I", "4i", 0.1948, 0, 0.1152], ["F", "4i", 0.3731, 0, 0.6873], ["F", "8j", 0.0549, 0.2844, 0.7197]], "relaxed_in": "r²SCAN", "before_relaxation": {"source": "a calculated one from the Alexandria database", "space_group": "C2/m", "cell": {"a": 13.903, "b": 6.741, "c": 5.295, "beta": 90.74}, "sites": [["Ag", "2a", 0, 0, 0], ["Ag", "4f", 0.25, 0.25, 0.5], ["Sn", "2d", 0, 0.5, 0.5], ["I", "4i", 0.1956, 0, 0.117], ["F", "4i", 0.3735, 0, 0.6835], ["F", "8j", 0.0558, 0.2848, 0.7215]]}}, "notes_on_the_results": {"notes": ["Through its 2 I and 4 F, Ag1 shares corners with 8 Ag (Ag–F/I–Ag 116°) and 4 Sn. Through its 2 I and 4 F, Ag2 shares edges with 2 Ag and 2 Sn, and corners with 4 Ag (Ag–F/I–Ag 116°). Through its 6 F, Sn shares edges with 4 Ag, and corners with 4 Ag.", "The formation energy is relative to fcc Ag, grey Sn, solid I₂ and F₂ molecules.", "The magnetic order is undecided, since a rougher run with opposed spins, which are slight within the atomic spheres, ended near or below parallel spins and wasn't followed up.", "Its Fermi level lies about 0.4 eV below a gap of about 2.2 eV, with 1 hole between them for every 12 atoms."]}, "run_times": {"relaxation_and_ground_state": ["The learned potential PET-MAD, first guess at the structure, which DFT may not use (12 atoms): 10 s on 4 vCPUs (Intel Xeon).", "r²SCAN single point, 7 runs (12 atoms): from 11 s (90 k-points, light settings) to 32 s (90 k-points, spin-polarised, light settings) on 4 vCPUs (Intel Xeon), summing to 2.8 min.", "r²SCAN single point, 7 runs (spin-polarised, light settings): from 5 s (24 atoms, 45 k-points) to 43 s (24 atoms, 60 k-points) on 16 vCPUs, summing to 2.1 min.", "r²SCAN relaxation, 3 runs (12 atoms): from 14 s (384 k-points, spin-polarised, 2 steps) to 47 s (384 k-points, 7 steps) on 16 vCPUs, summing to 1.7 min.", "r²SCAN single point with band energies (12 atoms, 384 k-points, bands at 264 k-points, spin-polarised): 15 s on 16 vCPUs (AMD EPYC).", "r²SCAN single point with density of states (12 atoms, 90 k-points, 720-point k-mesh for the density of states, spin-polarised): 13 s on 16 vCPUs (AMD EPYC).", "r²SCAN+SOC single point with density of states (12 atoms, 90 k-points, 720-point k-mesh for the density of states): 39 s on 16 vCPUs (AMD EPYC).", "Together these used 90 vCPU-minutes."]}}